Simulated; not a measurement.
{"formula": "Li6Ir2O7", "space_group": "P-1", "property": "spin–orbit splittings at the band edges", "method": {"name": "r²SCAN with spin–orbit coupling", "program": "dft", "known_error": "In our tests on 11 semiconductors with no atom heavier than tellurium, r²SCAN's split-off energies were typically 5% under the measured ones (in Carrier and Wei, arXiv:cond-mat/0403409), while its gaps are usually too narrow, and its spin splittings have had only one test against measurement (Sakano et al., arXiv:1205.3005)."}, "notes": ["The bands, and so the gap, were made self-consistent with spin–orbit coupling, with no atom moved.", "The crystal has an inversion, which with time reversal keeps every level twofold, so no band's spins are split.", "Coordinates of k are in the reciprocal axes of the conventional cell."], "caution": "The crystal's structure or ground state is in some doubt; see the notes after the results.", "values": {"r²SCAN_gap_without_the_coupling_eV": 0.29, "r²SCAN_gap_with_the_coupling_eV": 0.23, "valence_top_at": "zone-boundary point k = (0.5, 0, 0)", "conduction_bottom_at": "zone-boundary point k = (0.5, 0.5, 0)", "valence_spin_splitting_meV": 0, "valence_spin_splitting_coefficient_α_eV_Å": 0, "conduction_spin_splitting_meV": 0, "conduction_spin_splitting_coefficient_α_eV_Å": 0}, "structure": {"cell": {"a": 5.022, "b": 4.993, "c": 5.863, "alpha": 72.69, "beta": 89.71, "gamma": 83.59}, "sites": [["Li", "2i", 0.1221, 0.2716, 0.1698], ["Li", "2i", 0.1217, 0.3011, 0.6912], ["Li", "2i", 0.4326, 0.7235, 0.5631], ["Ir", "2i", 0.3814, 0.7714, 0.0609], ["O", "1a", 0, 0, 0], ["O", "2i", 0.2404, 0.5262, 0.3559], ["O", "2i", 0.2743, 0.5097, 0.8868], ["O", "2i", 0.4921, 0.0036, 0.2644]], "relaxed_in": "r²SCAN", "starting_structure": "a calculated one from the Open Quantum Materials Database"}, "ground_state": {"method": "r²SCAN", "program": "dft", "energy_above_hull_meV_per_atom": 51, "magnetic_order": "none"}, "notes_on_the_results": {"notes": ["Without the coupling, neither edge is a threefold level that lies clear of the other bands, so no split-off energy is given.", "The remaining notes are on the crystal's structure and ground state.", "In r²SCAN, a gap as narrow as this crystal's is often half the real one, or less."]}, "run_times": {"this_property": ["r²SCAN+SOC single point with band energies (15 atoms, 120 k-points, with a search for the band edges over many further k-points): 17 s on 16 vCPUs (Intel Xeon)."]}}